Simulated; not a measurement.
{"what": "The least recoil energy that knocks Nb off a surface, as in sputtering and in the ion step of plasma atomic layer etching", "surface": "bare Nb(110)", "kick": "It's given to the Nb atom, along the outward normal.", "series": "Other records change the material, its ending, the modifier, its coverage, the kicked atoms or the angle.", "method": "Born–Oppenheimer molecular dynamics in plane-wave PAW DFT, with r²SCAN in VASP, a cutoff of 400 eV and no dipole correction. It has a shifted 2×2 mesh, Gaussian smearing of 0.2 eV, whose free energy it follows, and the PAW file Nb_pv.", "search": "The kicked atoms are given one common velocity, and the rest start still, at 0 K. Velocity Verlet moves them on VASP's forces, with no thermostat and a time step that keeps each move under about 0.1 Å. As bonds stretch, the electrons are solved again from spin-polarised starts, and a lower state is taken. A trial near the threshold then goes back to about where that state became the lower. The energy that it still gains is added to the outward motion of the kicked atoms and their ligands. A trial ends once the leading atom has turned back, or has come clear, with whatever it carries, by 2.5 Å more than the covalent radii's sum and at least 4 Å, or by 0.8 Å less once it's over the whole slab and pulled by under 0.2 eV/Å. One that does neither in 1.6 ps or 700 steps, or that nears the slab's next image, counts as not leaving. One that is clear counts as leaving if it has energy to spare. That is its kinetic energy along the normal, less the binding that remains and the numerical drift of the total energy, of which a hot molecule, or one with atoms that weren't kicked, is charged only its rise's share. The binding comes from the slab and the fragment calculated apart, each neutral and as it stands. Kicks are tried until one that takes it off and one that doesn't lie within 6%. That assumes that a stronger kick never does less, which can fail where the atom runs into others or can take them with it. Where that seemed likely, a weaker kick was tried too.", "limits": "This is one site and one direction, and counts only the first flight. What leaves is taken to be neutral, and the electrons stay in their lowest state that was found. Their total spin is free to change, which a real flight may be too quick for, and would then cost more. There are no vibrations, which would spread the threshold, and no spin–orbit coupling, which would lower it for a heavy open-shell atom. It isn't the ion energy at which sputtering begins, since an ion passes on only part of its energy, and that has to be turned outwards.", "check_against_measurements": "Three thresholds in r²SCAN were checked against electron-beam damage. A threshold's largest part is the energy to free an atom, which was checked by 24 elements' cohesive energies, without zero-point or spin–orbit terms. In r²SCAN those are a mean of 0.36 eV (6%) off, and the differences between elements 0.51 eV (25%), of which 94% have the right sign. The three thresholds meet the marks that were set beforehand, but those differences miss theirs, of 20%, so a comparison between elemental solids is rough. Nb's own cohesive energy is 6.35 eV, 16.1% under the measured one (Kittel, 2005).", "slab": "Nb₆₀, over 92 Å². The slab was cut from the bulk crystal, with 5 atomic layers. The lowest 2 are held at the bulk's places. Its lattice is r²SCAN+rVV10's, from our DFT code. Its free atoms were relaxed in r²SCAN in VASP, to a largest force of 0.04 eV/Å. The relaxation was local, and in this one cell, so it can miss a reconstruction of the real face.", "threshold_in_r²SCAN": {"eV": 8.56, "between_eV": [8.331, 8.789], "found": "as the middle of those two kicks, to within 2.7%", "the_Nb_leaves_just_above_it_as": "Nb", "ratio_to_the_frozen_removal_energy": 1.06}, "doubts": ["Some of these results are doubtful; see the notes after them."], "the_kicked_atoms": {"about": "In r²SCAN, before the kick. Bonds are judged by distance, up to 1.25 times the covalent radii's sum, but none is counted between a compound's cations, and only one for an H on a non-metal. Bader's charges scatter by about 0.1 e between like atoms.", "kicked_mass_Da": 92.9, "depth_of_the_Nb_under_the_highest_atom_Å": 0.0, "bonds_to_the_rest_Å": {"Nb–Nb": [2.8, 2.8, 2.85, 2.85, 2.85, 2.85, 3.25, 3.25, 3.29, 3.29]}, "Bader_charges_e": {"the_kicked_Nb": -0.1, "mean_of_the_atoms_that_hold_it": {"Nb": -0.02}}}, "frozen_removal_energy": {"about": "The energy to take the kicked atoms far away with every atom frozen, theirs and the slab's, as single points on the r²SCAN structure. The slab and the free atoms are each neutral, and each the lowest that a few starting spins led to. The other methods start from r²SCAN's electronic states, and only rVV10 has long-range dispersion. Nothing relaxes, so it's more than a desorption energy.", "eV": {"r²SCAN": 8.05, "r²SCAN+rVV10": 8.43, "PBEsol": 9.52, "RPBE": 7.84}, "the_methods": "agree that it costs energy", "spread_eV": 1.68, "spread_%_of_r²SCAN's": 20.8, "moments_in_r²SCAN_μB": {"free Nb": 5, "the slab that is left": 1.75}, "note": "The slab that is left has 0.5 μB in PBEsol and 0.5 μB in RPBE."}, "trials_in_r²SCAN": [{"kick_eV": 8.331, "outcome": "the Nb turned back", "after_fs": 487, "steps_calculated": 101, "highest_rise_Å": 4.86, "gained_by_changes_of_spin_state_eV": 0.04, "drift_of_the_total_energy_%_of_the_kick": -1.9}, {"kick_eV": 8.789, "outcome": "Nb leaves", "after_fs": 234, "steps_calculated": 61, "highest_rise_Å": 5.02, "kinetic_energy_along_the_normal_eV": 0.5, "binding_that_remains_eV": 0.25, "spare_eV": 0.32, "gained_by_changes_of_spin_state_eV": 0.04, "drift_of_the_total_energy_%_of_the_kick": -0.8}, {"kick_eV": 11.58, "outcome": "Nb leaves", "after_fs": 147, "steps_calculated": 66, "highest_rise_Å": 5.16, "kinetic_energy_along_the_normal_eV": 3.43, "binding_that_remains_eV": 0.22, "spare_eV": 3.22, "gained_by_changes_of_spin_state_eV": 0.01, "drift_of_the_total_energy_%_of_the_kick": -0.1}], "the_slowest_flight_that_left": {"about": "In r²SCAN, after the kick of 8.789 eV. The rise, the kinetic energy and the pull are along the normal, for the centre of mass of the kicked atoms with any ligands that hung on them, less any that have broken away. Their moment is that within the PAW spheres, which hold only part of it.", "columns": ["fs", "rise_Å", "kinetic_energy_eV", "the_cell's_potential_energy_eV", "pull_back_eV_per_Å", "moment_μB"], "rows": [[13.71, 0.58, 7.97, 0.81, 2.39, 0.0], [25.11, 1.02, 6.76, 1.99, 3.02, 0.0], [40.16, 1.56, 5.49, 3.17, 2.21, 2.48], [53.97, 2.0, 4.57, 4.0, 2.13, 2.87], [72.55, 2.54, 3.4, 5.11, 2.23, 3.12], [94.57, 3.07, 2.28, 6.19, 1.94, 3.25], [116.97, 3.51, 1.52, 6.93, 1.51, 3.3], [150.43, 4.04, 0.95, 7.49, 0.84, 3.33], [192.43, 4.56, 0.63, 7.75, 0.41, 3.36], [234.43, 5.02, 0.5, 7.9, 0.19, 3.38]], "hardest_pull_eV_per_Å": 3.11, "at_a_rise_of_Å": 1.11, "as_Nb_comes_clear": {"angle_from_the_normal_deg": 0, "kinetic_energy_of_its_sideways_motion_eV": 0.0, "kinetic_energy_of_the_slab_eV": 0.31, "largest_move_of_an_atom_of_the_slab_Å": 0.34}}, "least_energy_of_a_particle_that_could_give_the_kick": {"about": "By the kinematics of one elastic head-on collision, from the r²SCAN threshold. They hold only for one direct hit from behind the atom, as by an electron that has crossed a thin foil, and aren't thresholds for a plasma's ions.", "an_ion_eV": {"He": 54.0, "Ne": 14.6, "Ar": 10.2, "Kr": 8.58, "Xe": 8.82}, "an_electron_keV": 284.0}, "tests_of_the_method": {"The frozen removal energy in r²SCAN on a shifted 3×4 mesh": {"eV": 8.0, "difference_eV": -0.05, "difference_%": -0.7}}, "structure": {"about": "In Å, with atoms counted from 0.", "cell": [[10.925, 0.0, 0.0], [-3.973, 8.427, 0.0], [0.0, 0.0, 23.3]], "symbols": ["Nb", "Nb", "Nb", "Nb", "Nb", "Nb", "Nb", "Nb", "Nb", "Nb", "Nb", "Nb", "Nb", "Nb", "Nb", "Nb", "Nb", "Nb", "Nb", "Nb", "Nb", "Nb", "Nb", "Nb", "Nb", "Nb", "Nb", "Nb", "Nb", "Nb", "Nb", "Nb", "Nb", "Nb", "Nb", "Nb", "Nb", "Nb", "Nb", "Nb", "Nb", "Nb", "Nb", "Nb", "Nb", "Nb", "Nb", "Nb", "Nb", "Nb", "Nb", "Nb", "Nb", "Nb", "Nb", "Nb", "Nb", "Nb", "Nb", "Nb"], "positions": [[-0.497, 4.916, 2.0], [0.0, 7.725, 2.0], [1.49, 0.702, 2.0], [1.986, 3.511, 2.0], [2.483, 6.321, 2.0], [4.469, 2.107, 2.0], [4.966, 4.916, 2.0], [5.462, 7.725, 2.0], [6.952, 0.702, 2.0], [7.449, 3.511, 2.0], [-2.98, 6.321, 2.0], [-0.993, 2.107, 2.0], [0.993, 5.618, 4.329], [5.462, 0.0, 4.329], [2.98, 1.405, 4.329], [3.476, 4.214, 4.329], [3.973, 7.023, 4.329], [5.959, 2.809, 4.329], [6.456, 5.618, 4.329], [0.0, 0.0, 4.329], [8.442, 1.405, 4.329], [-1.986, 4.214, 4.329], [-1.49, 7.023, 4.329], [0.497, 2.809, 4.329], [2.483, 6.321, 6.67], [6.952, 0.702, 6.67], [4.469, 2.107, 6.67], [4.966, 4.916, 6.67], [5.462, 7.725, 6.67], [7.449, 3.511, 6.67], [-2.98, 6.321, 6.67], [1.49, 0.702, 6.67], [-0.993, 2.107, 6.67], [-0.497, 4.916, 6.67], [0.0, 7.725, 6.67], [1.986, 3.511, 6.67], [3.973, 7.023, 9.026], [8.442, 1.405, 9.026], [5.959, 2.809, 9.026], [6.456, 5.618, 9.026], [0.0, 0.0, 9.026], [-1.986, 4.214, 9.026], [-1.49, 7.023, 9.026], [2.98, 1.405, 9.026], [0.497, 2.809, 9.026], [0.993, 5.618, 9.026], [5.462, 0.0, 9.026], [3.476, 4.214, 9.026], [5.462, 7.725, 11.295], [-0.993, 2.107, 11.295], [7.449, 3.511, 11.295], [-2.98, 6.321, 11.295], [1.49, 0.702, 11.295], [-0.497, 4.916, 11.295], [0.0, 7.725, 11.295], [4.469, 2.107, 11.295], [1.986, 3.511, 11.295], [2.483, 6.321, 11.295], [6.952, 0.702, 11.295], [4.966, 4.916, 11.295]], "held_atoms": [0, 1, 2, 3, 4, 5, 6, 7, 8, 9, 10, 11, 12, 13, 14, 15, 16, 17, 18, 19, 20, 21, 22, 23], "kicked_atoms": [48], "direction_of_the_kick": [0, 0, 1], "moves_of_over_0.2_Å_by_the_end_of_the_trial_at_8.789_eV": {"Nb 36": [0.05, 0.0, 0.34], "Nb 40": [-0.05, 0.0, 0.34], "Nb 48": [0.0, 0.0, 5.02], "Nb 50": [0.0, 0.0, 0.26], "Nb 52": [0.12, 0.12, 0.16], "Nb 57": [-0.12, -0.12, 0.16]}}, "notes_on_the_results": {"doubts": ["r²SCAN gives this metal's slab magnetic moments once the kicked atoms are gone, which the real one probably lacks."]}, "run_times": ["r²SCAN relaxation in VASP (60 atoms): 2,879 s on 32 vCPUs (AMD EPYC).", "single point in VASP (r²SCAN), 6 runs (59 to 60 atoms): 851 to 5,022 s each on 32 vCPUs (AMD EPYC, Intel Xeon).", "single points of a free atom or molecule in VASP, in several spin states (r²SCAN) (1 atoms): 777 s on 16 vCPUs (Intel Xeon).", "a leg of a r²SCAN trajectory in VASP, 17 runs (60 atoms): 3,890 to 11,805 s each on 32 vCPUs (AMD EPYC, Intel Xeon).", "single points in VASP (r²SCAN, r²SCAN+rVV10, PBEsol, RPBE), 2 runs (59 to 60 atoms): 775 to 2,575 s each on 32 vCPUs (AMD EPYC, Intel Xeon).", "single points of a free atom or molecule in VASP, in several spin states (r²SCAN, r²SCAN+rVV10, PBEsol, RPBE) (1 atoms): 413 s on 16 vCPUs (AMD EPYC).", "r²SCAN single point in VASP, with Bader's charges by critic2 (60 atoms): 1,576 s on 32 vCPUs (Intel Xeon)."]}